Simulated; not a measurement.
{"formula": "Ti6WFe5", "space_group": "Immm", "property": "magnetic ground state among collinear orders", "method": {"name": "r²SCAN", "program": "dft", "known_error": "On metals of V to Ni other than oxides and halides in our tests, it told rightly whether a magnet has a net moment or is an antiferromagnet in 82 of 96, made strong magnets' net moments 14% too large on average, and gave moments to 13 of 22 that have no magnetic order. Its competing phases and elements may have used any of our builds. Put on one zero, their energies agreed within 0.13 meV per atom in nine of ten, but about one magnetic run in fifty ended in another state."}, "notes": ["The moments are spins alone, and a site's is that within a sphere whose radius is about 0.4 of its atom's shortest bond.", "A label such as Ti1 counts that element's sites, in the structure's order.", "The values with spin–orbit coupling rest on a further run, with no atom moved and the spins started along c. All the others leave it out.", "Moments that are too large can reverse the polarisation's sign, as they do in iron.", "r²SCAN puts the magnetic metals Cr, Fe and Co too low in energy beside many of their compounds, so one that has been made can seem unstable, most of all where that element is among its competing phases.", "In our tests r²SCAN made most magnetic metals' net moments too large, a few by over half. A weak moment can be several times too large, and even a large one may not be real."], "caution": "Some of these results are doubtful; see the notes after them.", "structure": {"cell": {"a": 4.303, "b": 6.088, "c": 12.752}, "sites": [["Ti", "4g", 0, 0.2573, 0], ["Ti", "8l", 0, 0.2458, 0.3306], ["W", "2b", 0, 0.5, 0.5], ["Fe", "2c", 0.5, 0.5, 0], ["Fe", "4i", 0, 0, 0.1656], ["Fe", "4j", 0.5, 0, 0.3317]], "relaxed_in": "r²SCAN", "starting_structure": "a guess, made by putting other elements into a known structure and scaling its cell"}, "values": {"magnetic_order": "ferrimagnetic", "kind_of_order_is_decided_in_this_method": true, "net_moment_μB_per_formula_unit": 3.11, "magnetisation_T": 0.22, "site_moments_μB": {"Ti1": -0.66, "Ti2": -0.76, "W": 0.4, "Fe1": 1.92, "Fe2": 2.02, "Fe3": 1.78}, "spin_polarisation_at_fermi_level_percent": -35, "with_spin_orbit": {"sizes_of_spin_moments_μB": {"Ti": 0.72, "W": 0.41, "Fe": {"from": 1.8, "to": 2.04}}, "net_spin_moment_μB_per_formula_unit": 3.35}, "without_it_on_the_same_k_points": {"sizes_of_spin_moments_μB": {"Ti": 0.72, "W": 0.42, "Fe": {"from": 1.81, "to": 2.05}}, "net_spin_moment_μB_per_formula_unit": 3.38}, "list_of_orders": [{"order": "the ground state's order (spins opposed in all of the Fe2–Ti2 pairs at 2.58 Å, none of the Fe2–Fe3 pairs at 3.02 Å and none of the Fe1–Fe1 pairs at 4.29 Å)", "energy_meV_per_magnetic_atom": 0}, {"order": "spins opposed in all of the Fe2–Fe3 pairs at 3.02 Å and none of the Fe1–Fe1 pairs at 4.29 Å (0.1 μB on Ti and 0.2 to 0.9 μB on Fe)", "energy_meV_per_magnetic_atom": 63}, {"order": "spins opposed in all of the Fe1–Fe1 pairs at 4.29 Å (no moment on Ti and 0.2 μB on only 1/5 of the Fe)", "energy_meV_per_magnetic_atom": 64}]}, "ground_state": {"method": "r²SCAN", "program": "dft", "energy_above_hull_meV_per_atom": 78}, "notes_on_the_results": {"notes": ["By their coarse meshes of k-points, the list's energies can be several meV off.", "The polarisation is averaged over about 0.1 eV, and is negative since it favours the minority spin.", "This is the lowest state found from 74 collinear starts. The list's distances and energies, per Fe, are from rougher runs with fewer k-points, on the structure relaxed from parallel spins. Some spins of a parallel start turned over by themselves, so there is no relaxed parallel state to compare with. The list leaves out further states, from +64 up."]}}